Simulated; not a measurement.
{"formula": "TmAu3", "space_group": "Pmmn", "property": "formation and cohesive energy", "units": {"formation energy": "eV per atom"}, "notes": ["These energies are for 0 K, without zero-point motion, and without spin–orbit coupling unless their method names it.", "The starting structure is a calculated one from the Materials Project, with 8 atoms in the primitive cell.", "Our PAW files hold the 4f electrons of Tm in the core, as those of a trivalent ion, so its 4f moments and levels are left out unless a method treats that shell by name.", "A method without structure_from relaxed the crystal itself. Its time sums all of its runs on this crystal, with any search of magnetic orders. A method with structure_from starts from that ground state, whose runs its time leaves out, and so does one with relaxed_again_from, which then relaxes the crystal by its own method. Runs on elements and free atoms, which many crystals share, are mostly left out too. Machines differ, so like runs' times can differ severalfold. K-points are counted before symmetry."], "calculated": {"learned potentials": [{"method": "MACE-MPA-0 (a learned potential that was trained on PBE), at its own relaxed structure and not DFT's", "program": "UPET 0.3.1; MACE 0.3.16; ASE 3.30", "values": {"formation energy": -0.727}, "vCPU_hours": 0.12, "longest_run": "The learned potentials MACE-MPA-0, PET-MAD, PET-OMat and PET-OMATPES, relaxation in each (1 atom): 28 s on 4 vCPUs (AMD EPYC)", "time_is_shared_with": ["PET-OMat"]}, {"method": "PET-OMat (a learned potential that was trained on PBE), at its own relaxed structure and not DFT's", "program": "UPET 0.3.1; MACE 0.3.16; ASE 3.30", "values": {"formation energy": -0.745}, "vCPU_hours": 0.12, "longest_run": "The learned potentials MACE-MPA-0, PET-MAD, PET-OMat and PET-OMATPES, relaxation in each (1 atom): 28 s on 4 vCPUs (AMD EPYC)", "time_is_shared_with": ["MACE-MPA-0"]}], "the local density approximation": [{"method": "LDA", "program": "our DFT code", "notes": ["Its PAW files were made for PBE, and in tests two programs' LDA formation energies typically differed by 0.01 eV per atom, and by 0.02 in oxides."], "values": {"formation energy": -0.783}, "vCPU_hours": 0.31, "longest_run": "Our DFT code, LDA relaxation (8 atoms, 280 k-points, 8 steps): 47 s on 4 vCPUs (AMD EPYC)"}], "GGAs": [{"method": "AM05", "program": "VASP 6.6.1", "values": {"formation energy": -0.734}}, {"method": "BLYP", "program": "our DFT code", "values": {"formation energy": -0.791}, "vCPU_hours": 0.23, "longest_run": "Our DFT code, BLYP relaxation (8 atoms, 240 k-points, 11 steps): 60 s on 4 vCPUs (AMD EPYC)"}, {"method": "PBE", "program": "VASP 6.6.1", "values": {"formation energy": -0.737}}, {"method": "PBE", "program": "our DFT code", "values": {"formation energy": -0.737}, "vCPU_hours": 0.23, "longest_run": "Our DFT code, PBE relaxation (8 atoms, 240 k-points, 8 steps): 43 s on 4 vCPUs (AMD EPYC)"}, {"method": "PBEsol", "program": "our DFT code", "values": {"formation energy": -0.754}, "vCPU_hours": 0.22, "longest_run": "Our DFT code, PBEsol relaxation (8 atoms, 240 k-points, 8 steps): 44 s on 4 vCPUs (AMD EPYC)"}, {"method": "PBEsol", "program": "VASP 6.6.1", "values": {"formation energy": -0.752}}, {"method": "revPBE", "program": "our DFT code", "values": {"formation energy": -0.725}, "vCPU_hours": 0.29, "longest_run": "Our DFT code, revPBE relaxation (8 atoms, 240 k-points, 7 steps): 41 s on 4 vCPUs (AMD EPYC)"}, {"method": "RPBE", "program": "our DFT code", "values": {"formation energy": -0.72}, "vCPU_hours": 0.25, "longest_run": "Our DFT code, RPBE relaxation (8 atoms, 240 k-points, 8 steps): 47 s on 4 vCPUs (AMD EPYC)"}], "GGAs with dispersion forces": [{"method": "BEEF-vdW", "program": "VASP 6.6.1", "values": {"formation energy": -0.706}}, {"method": "optB86b-vdW", "program": "VASP 6.6.1", "values": {"formation energy": -0.767}}, {"method": "optB88-vdW", "program": "VASP 6.6.1", "values": {"formation energy": -0.786}}, {"method": "PBE+D3", "program": "our DFT code", "values": {"formation energy": -0.745}, "vCPU_hours": 0.31, "longest_run": "Our DFT code, PBE+D3 relaxation (8 atoms, 240 k-points, 8 steps): 42 s on 4 vCPUs (AMD EPYC)"}, {"method": "rev-vdW-DF2", "program": "VASP 6.6.1", "values": {"formation energy": -0.769}}, {"method": "revPBE+D3", "program": "our DFT code", "values": {"formation energy": -0.728}, "vCPU_hours": 0.23, "longest_run": "Our DFT code, revPBE+D3 relaxation (8 atoms, 240 k-points, 8 steps): 45 s on 4 vCPUs (AMD EPYC)"}, {"method": "rVV10", "program": "VASP 6.6.1", "values": {"formation energy": -0.737}}, {"method": "vdW-DF-cx", "program": "VASP 6.6.1", "values": {"formation energy": -0.765}}, {"method": "vdW-DF2", "program": "VASP 6.6.1", "values": {"formation energy": -0.782}}, {"method": "vdW-DF3-opt2", "program": "VASP 6.6.1", "values": {"formation energy": -0.772}}, {"method": "BEEF-vdW, with its ensemble's spread", "program": "VASP 6.6.1", "relaxed_again_from": "r²SCAN", "uncertainty_of_the_calculation": {"formation energy": 0.11}, "values": {"formation energy": -0.706}}], "meta-GGAs": [{"method": "LAK", "program": "VASP 6.6.1", "values": {"formation energy": -0.703}}, {"method": "MS2", "program": "VASP 6.6.1", "values": {"formation energy": -0.725}}, {"method": "OFR2", "program": "VASP 6.6.1", "notes": ["In our tests this functional took one or more elements, which it isn't run on, to energies that seem too low by over 0.1 eV per atom. A compound could do the same."], "values": {"formation energy": -0.762}}, {"method": "revTPSS", "program": "VASP 6.6.1", "notes": ["In our tests this functional took one or more elements, which it isn't run on, to energies that seem too low by over 0.1 eV per atom. A compound could do the same."], "values": {"formation energy": -0.71}}, {"method": "r²SCAN", "program": "our DFT code", "values": {}}, {"method": "r²SCAN", "program": "VASP 6.6.1", "values": {}}, {"method": "r²SCAN+D3", "program": "our DFT code", "values": {"formation energy": -0.793}, "vCPU_hours": 0.21, "longest_run": "Our DFT code, r²SCAN+D3 single point (8 atoms, 588 k-points): 14 s on 4 vCPUs (AMD EPYC)"}, {"method": "r²SCAN+D4", "program": "our DFT code", "values": {"formation energy": -0.787}, "vCPU_hours": 0.26, "longest_run": "Our DFT code, r²SCAN+D4 relaxation (8 atoms, 240 k-points, 5 steps): 19 s on 16 vCPUs (AMD EPYC)"}, {"method": "r²SCAN+rVV10", "program": "our DFT code", "values": {}}, {"method": "SCAN", "program": "VASP 6.6.1", "values": {"formation energy": -0.87}}, {"method": "r²SCAN+rVV10, corrected for spin–orbit coupling", "program": "our DFT code", "structure_from": "r²SCAN+rVV10", "spin_orbit_shift_from": {}, "values": {}}, {"method": "r²SCAN, corrected for spin–orbit coupling", "program": "our DFT code", "structure_from": "r²SCAN", "spin_orbit_shift_from": {}, "values": {}}], "hybrid functionals": [{"method": "B3LYP", "program": "our DFT code", "values": {"formation energy": -0.793}, "vCPU_hours": 2.4, "longest_run": "Our DFT code, B3LYP relaxation (8 atoms, 72 k-points, 8 steps): 8.2 min on 16 vCPUs (Intel Xeon)"}, {"method": "HSE06", "program": "our DFT code", "values": {"formation energy": -0.734}}, {"method": "HSE06+D3", "program": "our DFT code", "values": {}, "vCPU_hours": 2.6, "longest_run": "Our DFT code, HSE06+D3 relaxation (8 atoms, 72 k-points, 5 steps): 8.9 min on 16 vCPUs (Intel Xeon)"}, {"method": "HSEsol", "program": "our DFT code", "values": {"formation energy": -0.755}, "vCPU_hours": 1.4, "longest_run": "Our DFT code, HSEsol relaxation (8 atoms, 72 k-points, 6 steps): 4.5 min on 16 vCPUs (Intel Xeon)"}, {"method": "PBE0", "program": "our DFT code", "values": {}, "vCPU_hours": 2.9, "longest_run": "Our DFT code, PBE0 relaxation (8 atoms, 72 k-points, 5 steps): 10 min on 16 vCPUs (Intel Xeon)"}, {"method": "r²SCAN0", "program": "our DFT code", "values": {"formation energy": -0.773}, "vCPU_hours": 1.6, "longest_run": "Our DFT code, r²SCAN0 relaxation (8 atoms, 72 k-points, 6 steps): 5.2 min on 16 vCPUs (Intel Xeon)"}, {"method": "r²SCANh", "program": "our DFT code", "values": {"formation energy": -0.782}, "vCPU_hours": 1.2, "longest_run": "Our DFT code, r²SCANh relaxation (8 atoms, 72 k-points, 5 steps): 3.9 min on 16 vCPUs (AMD EPYC)"}, {"method": "HSE06, corrected for spin–orbit coupling", "program": "our DFT code", "structure_from": "HSE06", "spin_orbit_shift_from": {"formation energy": "r²SCAN+SOC in VASP"}, "values": {"formation energy": -0.728}}], "the RPA": [{"method": "RPA", "program": "VASP 6.6.1", "structure_from": "r²SCAN", "uncertainty_of_the_calculation": {"formation energy": 0.05}, "notes": ["The RPA's orbitals, r²SCAN's and not PBEsol's, were chosen here partly because they matched measured energies and volumes slightly better, in tests that may have included this crystal."], "values": {"formation energy": -0.74}}]}, "without_a_value": [{"methods": ["HSE06 in VASP"], "why": "Our set-up doesn't run it."}, {"methods": ["r²SCAN in ABINIT"], "why": "Our set-up doesn't run it."}, {"methods": ["r²SCAN-L in VASP"], "why": "Our set-up doesn't run it."}, {"methods": ["AFQMC on cohesion, on r²SCAN in our DFT code"], "why": "Our set-up doesn't run it: AFQMC isn't set up for Tm, for want of an atomic dataset with which its Hartree–Fock and RPA parts are known to be sound."}, {"methods": ["diffusion Monte Carlo on cohesion, on r²SCAN in our DFT code"], "why": "Our set-up doesn't run it: This tool has no energy for a free atom of Tm."}], "notes_on_the_results": {"notes_on_several_methods": [{"methods": ["r²SCAN", "r²SCAN+rVV10", "r²SCAN+rVV10, corrected for spin–orbit coupling", "r²SCAN, corrected for spin–orbit coupling"]}]}}